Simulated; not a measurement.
{"formula": "K2CuGa3Se6", "space_group": "C2/c", "property": "relaxed structure and ground state", "method": {"name": "r²SCAN+rVV10", "program": "dft", "in_general": "The crystal is relaxed with density functional theory in a plane-wave PAW code, using r²SCAN+rVV10, with spin. That is r²SCAN, a meta-GGA functional, with the nonlocal rVV10 term for dispersion forces. DFT starts from a learned potential's guess (PET-MAD or PET-OMat) where that lies near the starting structure, and from the starting structure too where the guess goes far. A few collinear magnetic orders are tried wherever a moment survives, and the relaxation keeps the starting symmetry unless such an order lowers it. All this is at 0 K, for perfectly ordered crystals, without zero-point energy, spin–orbit coupling or a Hubbard U."}, "values": {"volume_Å3_per_atom": 25.78, "density_g_per_cm3": 4.43, "formation_energy_eV_per_atom": -0.945, "cohesive_energy_eV_per_atom": 3.55, "band_gap_eV": 1.66, "least_direct_gap_eV": 1.66, "magnetic_order": "none"}, "structure": {"cell": {"a": 10.986, "b": 11.01, "c": 20.649, "beta": 97.7}, "sites": [["K", "8f", 0.0861, 0.1924, 0.0811], ["K", "8f", 0.1706, 0.4331, 0.4187], ["Cu", "8f", 0.2505, 0.3129, 0.2501], ["Ga", "4e", 0, 0.0576, 0.25], ["Ga", "4e", 0, 0.5679, 0.25], ["Ga", "8f", 0.0336, 0.1874, 0.8817], ["Ga", "8f", 0.2173, 0.437, 0.6192], ["Se", "8f", 0.0867, 0.3003, 0.5484], ["Se", "8f", 0.1008, 0.4336, 0.1814], ["Se", "8f", 0.114, 0.0569, 0.6798], ["Se", "8f", 0.1349, 0.1922, 0.3186], ["Se", "8f", 0.1497, 0.3177, 0.82], ["Se", "8f", 0.1887, 0.0741, 0.9518]], "relaxed_in": "r²SCAN+rVV10", "starting_structure": "a measured one from the Crystallography Open Database", "before_relaxation": {"space_group": "C2/c", "cell": {"a": 11.031, "b": 11.05, "c": 20.808, "beta": 97.71}, "sites": [["K", "8f", 0.0847, 0.1906, 0.0797], ["K", "8f", 0.1667, 0.4371, 0.4196], ["Cu", "8f", 0.2499, 0.3129, 0.2504], ["Ga", "4e", 0, 0.0569, 0.25], ["Ga", "4e", 0, 0.5678, 0.25], ["Ga", "8f", 0.0323, 0.1871, 0.8809], ["Ga", "8f", 0.2174, 0.4381, 0.6202], ["Se", "8f", 0.0854, 0.302, 0.5499], ["Se", "8f", 0.101, 0.4343, 0.1808], ["Se", "8f", 0.1129, 0.0582, 0.6795], ["Se", "8f", 0.1355, 0.1903, 0.3184], ["Se", "8f", 0.1479, 0.3168, 0.8204], ["Se", "8f", 0.1862, 0.0725, 0.9505]]}}, "measured": ["Measured at an unlisted temperature: a = 11.031 Å, b = 11.050 Å, c = 20.808 Å and β = 97.71° (Ma et al., Inorganic Chemistry, 2003; COD 4313156). The relaxed volume is 1.5% smaller. In the measured cell, the relaxed fractional coordinates put every atom within 0.07 Å of its measured place."], "notes_on_the_results": {"notes": ["Relaxed K₂CuGa₃Se₆: space group C2/c, 48 atoms in the primitive cell, 25.78 Å³ per atom, 4.43 g/cm³", "Neighbours: K1 and K2 have 7 Se at 3.29 to 3.70 Å [1 more Se at 4.19 to 4.20 Å]. Cu has 4 Se (2 at 2.41 and 2 at 2.42 Å) [CuSe₄ tetrahedron, angles 106 to 115°]. Ga1, Ga2, Ga3 and Ga4 have 4 Se at 2.40 to 2.43 Å [GaSe₄ tetrahedron, angles 104 to 117°]. Se1 has 2 Ga at 2.43 Å (107° apart) and 3 K (2 at 3.29 and 1 at 3.70 Å). Se2, Se3, Se4 and Se5 have 2 Ga at 2.40 to 2.42 Å, 1 Cu at 2.41 to 2.42 Å and 2 K at 3.32 to 3.41 Å. Se6 has 2 Ga at 2.43 Å (106° apart) and 3 K (1 at 3.29, 1 at 3.30 and 1 at 3.69 Å). The shortest Ga–Ga distance is 3.81 Å, Cu–Ga 3.84 Å, K–K 3.87 Å and K–Cu 3.93 Å.", "Formation energy: −0.945 eV per atom, from bcc K (space group Im-3m), fcc Cu (space group Fm-3m), α-Ga (space group Cmce) and trigonal Se (space group P3_121).", "Magnetism: no moments survive from a start with parallel spins.", "Band gap (r²SCAN+rVV10): 1.66 eV, direct, at Γ."]}, "run_times": {"this_calculation": ["The learned potential PET-MAD, first guess at the structure, which DFT may not use (48 atoms): 14 s on 4 vCPUs (AMD EPYC).", "r²SCAN+rVV10 single point, 2 runs (48 atoms): 26 s (9 k-points, spin-polarised) and 32 s (36 k-points) on 16 vCPUs.", "r²SCAN+rVV10 relaxation (48 atoms, 9 k-points, 6 steps): 35 s on 16 vCPUs (Intel Xeon).", "r²SCAN+rVV10 single point with band energies, 2 runs (48 atoms, 9 k-points): 24 s (bands at 12 k-points) and 61 s (bands at 32 k-points) on 16 vCPUs (AMD EPYC).", "Together these used 48 vCPU-minutes."]}}